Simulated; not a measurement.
{"formula": "Y3Mg3AuAl2", "space_group": "P-62m", "property": "Mössbauer parameters", "of": {"nucleus": "197Au"}, "method": {"name": "r²SCAN", "program": "dft", "known_error": "Those of linear gold(I) were 11 to 38% too small, and those of square-planar gold(III) up to 1.9 mm/s off, most of all where the measured one is near zero."}, "notes": ["Spin–orbit coupling is left out, which can move the gradients at and beside Au. In our tests it moved some heavy elements' by next to nothing, and Bi's in Bi₂Se₃ by over half.", "The line was fitted to shifts from −1.47 to +2.45 mm/s, so one outside that range may be further off."], "values": {"sites": {"Au": {"isomer_shift_mm_per_s": null, "quadrupole_splitting_mm_per_s": 0.26, "Vzz_1e21_V_per_m2": 2.42, "asymmetry": 0, "Vzz_axis": "along c"}}}, "structure": {"cell": {"a": 7.423, "c": 4.395}, "sites": [["Y", "3f", 0.4137, 0, 0], ["Mg", "3g", 0.7595, 0, 0.5], ["Au", "1a", 0, 0, 0], ["Al", "2d", "1/3", "2/3", 0.5]], "relaxed_in": "r²SCAN", "starting_structure": "a calculated one from the Open Quantum Materials Database"}, "ground_state": {"method": "r²SCAN", "program": "dft", "energy_above_hull_meV_per_atom": 0, "magnetic_order": "none"}, "notes_on_the_results": {"notes": ["The parameters are for atoms at rest. Velocities are for the γ ray of 77.3 keV. The splitting has the sign of eQVzz, for the ground level's tabulated quadrupole moment Q of +547 mb (Stone, IAEA, INDC(NDS)-0833, 2021).", "At Au the isomer shift comes out as +5.74 mm/s.", "At Au, a coarser mesh of k-points changes the quadrupole splitting by 0.03 mm/s.", "By Löwdin's projections in the DFT code, Au's d orbitals hold 9.71 electrons, and dxy + dx²−y² − (dxz + dyz)/2 − dz² is −0.04, with z along the axis of Vzz. These counts move charge from anions to cations, so they compare only between sites with like neighbours, and to about 0.03 electron. A positive imbalance makes Vzz more positive, but uneven p orbitals, which aren't counted, often outweigh it.", "The isomer shift is against a source in Pt, from the density at the nucleus by a straight line that is fitted to the measured shifts of 12 sites. It misses those by nearly a fifth of their range, so the shift isn't given as a value."]}, "run_times": {"this_property": ["r²SCAN single point with electric field gradients (9 atoms, 2,299 k-points): 1.7 min on 4 vCPUs (Intel Xeon).", "r²SCAN single point with electric field gradients on a coarser k-mesh as a check (9 atoms, 1,215 k-points): 45 s on 4 vCPUs (Intel Xeon).", "r²SCAN single point (9 atoms, 539 k-points): 21 s on 4 vCPUs (AMD EPYC).", "Together these used 11 vCPU-minutes."]}}